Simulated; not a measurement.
{"formula": "HgCd3Te4", "space_group": "P-4m2", "property": "point defect", "of": {"defect": "interstitial H"}, "method": {"name": "HSE06 supercell at one k-point, with the atoms held where r²SCAN+rVV10 left them after a search in PBEsol, and corrected for its size", "program": "VASP 6.6.1, with our DFT code for the band gap and the permittivities, and pydefect 0.10.1 for the correction", "known_error": "Hydrogen's levels were 0.09 eV from measured ones on average in eight semiconductors."}, "notes": ["Charges from +1 to −3 were calculated, in a supercell of 48 atoms whose images lie 10.3 Å apart. There, at one mean-value k-point, away from Γ, VASP relaxed 17 defect structures with PBEsol, and then, with r²SCAN+rVV10, the best at each charge that the defect held. A relaxation stops, often at its first step in the second functional, once it is predicted to gain under 4 meV more in the first or 8 meV in the second, and that gain is counted. One that runs out of steps may have up to 50 meV left. The size correction (after Kumagai and Oba) uses a static permittivity of 12.3 to 13.4 by axis.", "Only its likeliest places were calculated, so a lower one may have been missed. Only the nearest neighbours are listed, so longer bonds may be left out.", "A shallow level's depth isn't the hybrid's own, since the model takes its mass and permittivity from the study in r²SCAN.", "The remaining notes are on the crystal's structure and ground state.", "The ground state's two gaps alone don't show whether spin–orbit coupling has inverted the bands.", "Without spin–orbit coupling, a narrow gap in r²SCAN+rVV10 of a compound of Sb, Te, Hg or Tl can be too wide as well as too narrow.", "With spin–orbit coupling a gap in r²SCAN+rVV10 is usually too narrow, unless the bands are inverted, so it needn't be nearer the real one than the gap without."], "structure": {"cell": {"a": 4.611, "c": 13.03}, "sites": [["Hg", "1a", 0, 0, 0], ["Cd", "1d", 0, 0, 0.5], ["Cd", "2f", 0.5, 0.5, 0.2501], ["Te", "2g", 0, 0.5, 0.1256], ["Te", "2g", 0, 0.5, 0.625]], "relaxed_in": "r²SCAN+rVV10", "starting_structure": "a calculated one from the Alexandria database"}, "values": {"host_band_gap_eV": 1.11, "stable_charges": [1, 0], "transition_levels": [{"charges": "+1/0", "above_valence_band_eV": 1.11, "below_conduction_band_eV": 0.0, "kind": "shallow donor"}]}, "ground_state": {"method": "r²SCAN+rVV10", "program": "our DFT code", "energy_above_hull_meV_per_atom": 3, "magnetic_order": "none"}, "notes_on_the_results": {"notes": ["VASP then ran HSE06 on three of the defect's structures and on the perfect cell, with the atoms held. Those are the states that were stable in r²SCAN or might become so, and the hybrid hasn't tested any other charge. The valence-band top is the perfect cell's highest level, moved by r²SCAN's step from its k-point to the true top, and the gap of 1.1 eV is HSE06's by our DFT code. These values leave out spin–orbit coupling, which narrows the ground state's gap by 0.25 eV.", "As the Fermi level rises through the gap, the defect's charge goes from +1 to 0. (+1/0) is shallow: no deeper state of its electron was found, and a hydrogen-like model with a calculated band mass of 0.086 free-electron masses binds it by under 0.01 eV. No negative state was found to be stable in the gap (though the crossing (+1/−1) lies only 0.14 eV inside the conduction band).", "Counting from the valence-band top, the study from r²SCAN+rVV10's energies, in the same gap, has (+1/−1) at 1.09 eV.", "At a charge of +1, it has 1 Te at 1.67 Å."]}, "run_times": {"this_property": ["Our DFT code, r²SCAN single point, 2 runs (8 atoms): 8 s (32 k-points) and 12 s (128 k-points) on 4 vCPUs (AMD EPYC).", "Our DFT code, r²SCAN single point with band energies, 3 runs (8 atoms): from 11 s (100 k-points, bands at 3 k-points) to 29 s (100 k-points, bands at 63 k-points) on 4 vCPUs (AMD EPYC), summing to 52 s.", "Our DFT code, HSE06 single point (8 atoms, 50 k-points): 45 s on 16 vCPUs (AMD EPYC).", "Our DFT code, r²SCAN DFPT Γ-point phonons, permittivity and Born charges with their ground state (8 atoms, 128 k-points, further k-points of its own for the field's response): 83 s on 16 vCPUs (AMD EPYC).", "pydefect, finite-size charge corrections, 24 runs: 2 s each on 4 vCPUs (Intel Xeon), summing to 48 s.", "Its runs, timed or not, include those on the perfect crystal, and the semilocal search for the defect's structures."]}}